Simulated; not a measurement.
{"formula": "Sr2CuIn3", "space_group": "Cm", "property": "electric field gradients and quadrupole couplings", "method": {"name": "r²SCAN", "program": "dft", "known_error": "In our tests on 74 crystals, 83 quadrupole couplings of various elements lay typically 10% from the measured ones, and within 25% four times in five, though small ones can be far off."}, "notes": ["The gradients are for atoms at rest. Vzz is the tensor's principal value of largest size. A coupling is the size of eQVzz/h, for the isotope's tabulated quadrupole moment Q (Stone, IAEA, INDC(NDS)-0833, 2021). A site's number counts its element's sites in the structure's order.", "Spin–orbit coupling is left out, which can move the gradients at and beside In. In our tests it moved some heavy elements' by next to nothing, and Bi's in Bi₂Se₃ by over half."], "structure": {"cell": {"a": 11.567, "b": 4.854, "c": 7.961, "beta": 132.49}, "sites": [["Sr", "2a", 0, 0, 0], ["Sr", "2a", 0.0992, 0, 0.5945], ["Cu", "2a", 0.381, 0, 0.5647], ["In", "2a", 0.3837, 0, 0.2056], ["In", "2a", 0.6889, 0, 0.9803], ["In", "2a", 0.7297, 0, 0.4128]], "relaxed_in": "r²SCAN", "starting_structure": "a calculated one, made by putting other elements into a structure from the Materials Project or the Crystallography Open Database and relaxing it with the learned potential PET-OMat"}, "values": {"sites": {"Sr1": {"Vzz_1e21_V_per_m2": 1.2, "asymmetry": 0.04, "isotope": "87Sr", "quadrupole_coupling_size_MHz": 8.84, "highest_NQR_line_MHz": 1.47}, "Sr2": {"Vzz_1e21_V_per_m2": 2.58, "asymmetry": 0.05, "isotope": "87Sr", "quadrupole_coupling_size_MHz": 19.0, "highest_NQR_line_MHz": 3.17}, "Cu": {"Vzz_1e21_V_per_m2": 1.83, "asymmetry": 0.11, "Vzz_axis": "towards a neighbouring In", "isotope": "63Cu", "quadrupole_coupling_size_MHz": 9.76, "highest_NQR_line_MHz": 4.89}, "In1": {"Vzz_1e21_V_per_m2": 6.29, "asymmetry": 0.19, "isotope": "115In", "quadrupole_coupling_size_MHz": 117, "highest_NQR_line_MHz": 19.5}, "In2": {"Vzz_1e21_V_per_m2": 5.2, "asymmetry": 0.79, "isotope": "115In", "quadrupole_coupling_size_MHz": 97.1, "highest_NQR_line_MHz": 15.3}, "In3": {"Vzz_1e21_V_per_m2": 10.4, "asymmetry": 0.47, "isotope": "115In", "quadrupole_coupling_size_MHz": 195, "highest_NQR_line_MHz": 31.9}}}, "ground_state": {"method": "r²SCAN", "program": "dft", "energy_above_hull_meV_per_atom": 50, "magnetic_order": "none"}, "notes_on_the_results": {"notes": ["By Löwdin's projections, Cu's d orbitals hold 9.76 electrons, and dxy + dx²−y² − (dxz + dyz)/2 − dz² is −0.01, with z along the axis of Vzz. These counts move charge from anions to cations, so they compare only between sites with like neighbours, and to about 0.03 electron. A positive imbalance makes Vzz more positive, but uneven p orbitals, which aren't counted, often outweigh it.", "At Sr1, Sr2, In1, In2 and In3, a coarser mesh of k-points may change the gradient by up to a quarter, or by 0.04 × 10²¹ V/m² where it is small."]}, "run_times": {"this_property": ["r²SCAN single point with electric field gradients, 2 runs (6 atoms): 22 s (1,215 k-points) and 35 s (2,592 k-points) on 16 vCPUs (AMD EPYC).", "r²SCAN single point (6 atoms, 560 k-points): 52 s on 4 vCPUs (AMD EPYC).", "Together these used 19 vCPU-minutes."]}}